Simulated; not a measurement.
{"formula": "Ag(BF4)3", "space_group": "R3c", "property": "electronic permittivity and Born charges", "method": {"name": "HSE06 perturbation theory, with the ions held, on the structure from r²SCAN, in its magnetic order", "program": "dft", "known_error": "In our tests of HSE06 on 15 magnetic insulators, beside four in which it gave no value or didn't finish, the electronic permittivity was typically 6% from the measured one, and no crystal's mean error was much over 10%, except in two compounds of Eu, whose values were 20 and 51% too high, but no tested crystal had a moment on a 4d or 5d metal."}, "notes": ["The indices and the reflectance, at normal incidence, hold well below the gap and above the vibrations, and the polarisability is by Clausius and Mossotti's relation. A single permittivity is a mean over directions, and the single index and the reflectance follow from the mean electronic permittivity. The principal indices are listed lowest first, and the birefringence is their spread.", "Tensors have x along a and y in the plane of a and b, and a Born tensor is that of the atom at its site's listed position, with a row for each direction of the field. An element's sites are numbered in the structure's order.", "The structure's stability wasn't tested in HSE06.", "The remaining notes are on the crystal's structure and ground state.", "r²SCAN can choose the wrong magnetic order, or give one to a crystal that really has none."], "caution": "Some of these results are doubtful; see the notes after them.", "values": {"electronic_permittivity": 2.89, "refractive_index": 1.7, "principal_refractive_indices": [1.692, 1.692, 1.72], "birefringence": 0.028, "reflectance_below_the_gap": 0.067, "electronic_polarisability_Å3_per_formula_unit": 19.6, "electronic_permittivity_tensor": [[2.86, 0, 0], [0, 2.86, 0], [0, 0, 2.96]], "born_charges_e": [{"site": "Ag", "mean": 2.94, "tensor": [[2.55, 0.16, 0], [-0.16, 2.55, 0], [0, 0, 3.72]]}, {"site": "B", "mean": 2.87, "tensor": [[1.93, 0.52, -0.16], [-1.32, 3.53, 1.19], [-1.15, 1.32, 3.15]]}, {"site": "F1", "mean": -0.87, "tensor": [[-1.4, 0.51, -0.36], [0.87, -0.55, 0.27], [-0.89, 0.42, -0.67]]}, {"site": "F2", "mean": -0.85, "tensor": [[-0.8, -0.08, -0.1], [0.28, -1.18, -0.03], [-0.36, -0.04, -0.58]]}, {"site": "F3", "mean": -1.3, "tensor": [[-0.59, 0.18, 0.4], [0.87, -1.17, -1.56], [0.97, -0.92, -2.14]]}, {"site": "F4", "mean": -0.83, "tensor": [[-0.58, -0.06, -0.15], [0.29, -0.9, -0.11], [-0.12, -0.17, -1.0]]}]}, "structure": {"cell": {"a": 7.968, "c": 23.137}, "sites": [["Ag", "6a", 0, 0, 0], ["B", "18b", 0.006, 0.2843, 0.1119], ["F", "18b", 0.0612, 0.2268, 0.4415], ["F", "18b", 0.0677, 0.5181, 0.4451], ["F", "18b", 0.0707, 0.2364, 0.0586], ["F", "18b", 0.0846, 0.2443, 0.1577]], "relaxed_in": "r²SCAN", "starting_structure": "a calculated one from the Alexandria database"}, "ground_state": {"method": "r²SCAN", "program": "dft", "energy_above_hull_meV_per_atom": 55, "magnetic_order": "ferromagnetic"}, "notes_on_the_results": {"notes": ["Where the gap without exact exchange is narrow or closed, as it is here, HSE06's electronic permittivity can be far off.", "The remaining notes are on the crystal's structure and ground state.", "Without a U, the gap in r²SCAN of a compound with moments on an open d shell can be several times too narrow."]}, "run_times": {"this_property": ["HSE06 single point (32 atoms, 25 k-points, spin-polarised): 2.3 min on 16 vCPUs (Intel Xeon).", "HSE06 DFPT permittivity and Born charges with their ground state (32 atoms, 25 k-points, further k-points of its own for the field's response, spin-polarised): 18 min on 32 vCPUs (Intel Xeon).", "Together these used 10 vCPU-hours."]}}